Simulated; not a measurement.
{"series": "Ions by the loss of I from CFₙBrI, in the gas", "what_changes": "the number of F ligands, n", "about": "These values are gathered from the members' own records, and the series may have further members that aren't given here. A pair of members is compared in the methods that have both. The methods disagree on it if two put it in opposite orders, each by more than any stated margin, and it's otherwise too close to tell if one is within that margin. Signs are counted likewise. A percentage is null where the mean size is within the margin. Agreement between methods doesn't show that they're right.", "quantities": [{"quantity": "the threshold at 0 K of dissociative attachment, with the electron on what is lost, in eV", "methods_and_checks": ["A threshold is the least energy that an electron has to bring for the parts at rest, with no barrier or resonance calculated, and a negative one means that the step gives out energy. Single points in PySCF, in a triple-zeta basis with diffuse functions (quadruple zeta for CCSD(T)), on ωB97X-D3(BJ) structures, with a shared spin–orbit shift and, unless the value is vertical, zero-point energy. A member may never have been made. Each ion has the lowest form that any start reached. Other isomers weren't searched for, and may lie lower. Thresholds of attachment aren't checked against measurements."], "members": [{"member": "e⁻ + CBrI → CBr + I⁻", "ωB97M-V": -1.01, "PBE0-D3(BJ)": -0.88, "r²SCAN-D4": -0.91, "B2GP-PLYP-D3(BJ)": -0.92, "CCSD(T)": -0.95}, {"member": "e⁻ + CFBrI → CFBr + I⁻", "ωB97M-V": -1.76, "PBE0-D3(BJ)": -1.41, "r²SCAN-D4": -1.46, "B2GP-PLYP-D3(BJ)": -1.54, "CCSD(T)": -1.73}, {"member": "e⁻ + CF2BrI → CF2Br + I⁻", "ωB97M-V": -0.9, "PBE0-D3(BJ)": -0.98, "r²SCAN-D4": -1.07, "B2GP-PLYP-D3(BJ)": -0.92, "CCSD(T)": -0.91}], "agreement": {"margin": 0.05, "all methods": {"on_each_member's_sign": {"agree": 3, "disagree": 0}, "on_each_pair's_order": {"agree": 2, "disagree": 1}}, "PBE0-D3(BJ) against ωB97M-V": {"on_each_member's_sign": {"agree": 3, "disagree": 0}, "on_each_pair's_order": {"agree": 2, "disagree": 1}, "mean_difference": 0.133, "mean_absolute_difference_as_percent_of_the_mean_size": 15.3, "mean_absolute_difference_in_changes_between_members_as_percent_of_their_mean_size": 50.0}, "r²SCAN-D4 against ωB97M-V": {"on_each_member's_sign": {"agree": 3, "disagree": 0}, "on_each_pair's_order": {"agree": 2, "disagree": 1}, "mean_difference": 0.0767, "mean_absolute_difference_as_percent_of_the_mean_size": 15.5, "mean_absolute_difference_in_changes_between_members_as_percent_of_their_mean_size": 54.7}, "B2GP-PLYP-D3(BJ) against ωB97M-V": {"on_each_member's_sign": {"agree": 3, "disagree": 0}, "on_each_pair's_order": {"agree": 2, "disagree": 0, "too_close_to_tell": 1}, "mean_difference": 0.0967, "mean_absolute_difference_as_percent_of_the_mean_size": 9.0, "mean_absolute_difference_in_changes_between_members_as_percent_of_their_mean_size": 27.9}, "CCSD(T) against ωB97M-V": {"on_each_member's_sign": {"agree": 3, "disagree": 0}, "on_each_pair's_order": {"agree": 2, "disagree": 0, "too_close_to_tell": 1}, "mean_difference": 0.0267, "mean_absolute_difference_as_percent_of_the_mean_size": 2.7, "mean_absolute_difference_in_changes_between_members_as_percent_of_their_mean_size": 8.1}}}, {"quantity": "the threshold at 0 K of dissociative ionisation, in eV", "methods_and_checks": ["A threshold is the least energy that an electron has to bring for the parts at rest, with no barrier or resonance calculated, and a negative one means that the step gives out energy. Single points in PySCF, in a triple-zeta basis with diffuse functions (quadruple zeta for CCSD(T)), on ωB97X-D3(BJ) structures, with a shared spin–orbit shift and, unless the value is vertical, zero-point energy. A member may never have been made. Each ion has the lowest form that any start reached. Other isomers weren't searched for, and may lie lower. The check that follows covers only the members that are marked as within it. On 16 measured thresholds of dissociative ionisation (of halomethanes, three hydrides and three carbonyls), ωB97M-V is off by a mean of 0.25 eV (2.1%), which passes the limit of 3% that was set beforehand, as do its trends."], "members": [{"member": "e⁻ + CBrI → CBr⁺ + I + 2 e⁻", "note": "It's within the check.", "ωB97M-V": 10.6, "PBE0-D3(BJ)": 11.01, "r²SCAN-D4": 11.03, "B2GP-PLYP-D3(BJ)": 10.71, "CCSD(T)": 10.61}, {"member": "e⁻ + CFBrI → CFBr⁺ + I + 2 e⁻", "ωB97M-V": 11.01, "PBE0-D3(BJ)": 11.2, "r²SCAN-D4": 11.14, "B2GP-PLYP-D3(BJ)": 11.08, "CCSD(T)": 11.08}, {"member": "e⁻ + CF2BrI → CF2Br⁺ + I + 2 e⁻", "note": "It's within the check.", "ωB97M-V": 10.28, "PBE0-D3(BJ)": 10.4, "r²SCAN-D4": 10.36, "B2GP-PLYP-D3(BJ)": 10.35, "CCSD(T)": 10.4}], "agreement": {"margin": 0.05, "all methods": {"on_each_member's_sign": {"agree": 3, "disagree": 0}, "on_each_pair's_order": {"agree": 3, "disagree": 0}}, "PBE0-D3(BJ) against ωB97M-V": {"on_each_member's_sign": {"agree": 3, "disagree": 0}, "on_each_pair's_order": {"agree": 3, "disagree": 0}, "mean_difference": 0.24, "mean_absolute_difference_as_percent_of_the_mean_size": 2.3, "mean_absolute_difference_in_changes_between_members_as_percent_of_their_mean_size": 39.7}, "r²SCAN-D4 against ωB97M-V": {"on_each_member's_sign": {"agree": 3, "disagree": 0}, "on_each_pair's_order": {"agree": 3, "disagree": 0}, "mean_difference": 0.213, "mean_absolute_difference_as_percent_of_the_mean_size": 2.0, "mean_absolute_difference_in_changes_between_members_as_percent_of_their_mean_size": 47.9}, "B2GP-PLYP-D3(BJ) against ωB97M-V": {"on_each_member's_sign": {"agree": 3, "disagree": 0}, "on_each_pair's_order": {"agree": 3, "disagree": 0}, "mean_difference": 0.0833, "mean_absolute_difference_as_percent_of_the_mean_size": 0.8, "mean_absolute_difference_in_changes_between_members_as_percent_of_their_mean_size": 5.5}, "CCSD(T) against ωB97M-V": {"on_each_member's_sign": {"agree": 3, "disagree": 0}, "on_each_pair's_order": {"agree": 3, "disagree": 0}, "mean_difference": 0.0667, "mean_absolute_difference_as_percent_of_the_mean_size": 0.6, "mean_absolute_difference_in_changes_between_members_as_percent_of_their_mean_size": 15.1}}}, {"quantity": "the threshold at 0 K of dissociative attachment, with the electron on what remains, in eV", "methods_and_checks": ["A threshold is the least energy that an electron has to bring for the parts at rest, with no barrier or resonance calculated, and a negative one means that the step gives out energy. Single points in PySCF, in a triple-zeta basis with diffuse functions (quadruple zeta for CCSD(T)), on ωB97X-D3(BJ) structures, with a shared spin–orbit shift and, unless the value is vertical, zero-point energy. A member may never have been made. Each ion has the lowest form that any start reached. Other isomers weren't searched for, and may lie lower. Thresholds of attachment aren't checked against measurements."], "members": [{"member": "e⁻ + CBrI → CBr⁻ + I", "ωB97M-V": 0.46, "PBE0-D3(BJ)": 0.55, "r²SCAN-D4": 0.47, "B2GP-PLYP-D3(BJ)": 0.53, "CCSD(T)": 0.53}, {"member": "e⁻ + CFBrI → CFBr⁻ + I", "ωB97M-V": -0.09, "PBE0-D3(BJ)": 0.16, "r²SCAN-D4": 0.05, "B2GP-PLYP-D3(BJ)": 0.02, "CCSD(T)": -0.05}, {"member": "e⁻ + CF2BrI → CF2Br⁻ + I", "ωB97M-V": -0.31, "PBE0-D3(BJ)": -0.06, "r²SCAN-D4": -0.19, "B2GP-PLYP-D3(BJ)": -0.19, "CCSD(T)": -0.26}], "agreement": {"margin": 0.05, "all methods": {"on_each_member's_sign": {"agree": 2, "disagree": 1}, "on_each_pair's_order": {"agree": 3, "disagree": 0}}, "PBE0-D3(BJ) against ωB97M-V": {"on_each_member's_sign": {"agree": 2, "disagree": 1}, "on_each_pair's_order": {"agree": 3, "disagree": 0}, "mean_difference": 0.197, "mean_absolute_difference_as_percent_of_the_mean_size": 68.6, "mean_absolute_difference_in_changes_between_members_as_percent_of_their_mean_size": 20.8}, "r²SCAN-D4 against ωB97M-V": {"on_each_member's_sign": {"agree": 2, "disagree": 0, "too_close_to_tell": 1}, "on_each_pair's_order": {"agree": 3, "disagree": 0}, "mean_difference": 0.09, "mean_absolute_difference_as_percent_of_the_mean_size": 31.4, "mean_absolute_difference_in_changes_between_members_as_percent_of_their_mean_size": 16.9}, "B2GP-PLYP-D3(BJ) against ωB97M-V": {"on_each_member's_sign": {"agree": 2, "disagree": 0, "too_close_to_tell": 1}, "on_each_pair's_order": {"agree": 3, "disagree": 0}, "mean_difference": 0.1, "mean_absolute_difference_as_percent_of_the_mean_size": 34.9, "mean_absolute_difference_in_changes_between_members_as_percent_of_their_mean_size": 6.5}, "CCSD(T) against ωB97M-V": {"on_each_member's_sign": {"agree": 2, "disagree": 0, "too_close_to_tell": 1}, "on_each_pair's_order": {"agree": 3, "disagree": 0}, "mean_difference": 0.0533, "mean_absolute_difference_as_percent_of_the_mean_size": 18.6, "mean_absolute_difference_in_changes_between_members_as_percent_of_their_mean_size": 3.9}}}]}